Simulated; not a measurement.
{"formula": "Hf2GaN", "space_group": "R3m", "property": "electric field gradients and quadrupole couplings", "method": {"name": "r²SCAN", "program": "dft", "known_error": "In our tests on 74 crystals, 83 quadrupole couplings of various elements lay typically 10% from the measured ones, and within 25% four times in five, though small ones can be far off."}, "notes": ["The gradients are for atoms at rest. Vzz is the tensor's principal value of largest size. A coupling is the size of eQVzz/h, for the isotope's tabulated quadrupole moment Q (Stone, IAEA, INDC(NDS)-0833, 2021). A site's number counts its element's sites in the structure's order.", "Spin–orbit coupling is left out, which can move the gradients at and beside Hf. In our tests it moved some heavy elements' by next to nothing, and Bi's in Bi₂Se₃ by over half."], "caution": "Some of these results are doubtful; see the notes after them.", "values": {"sites": {"Hf1": {"Vzz_1e21_V_per_m2": 7.18, "asymmetry": 0.0, "isotope": "177Hf", "quadrupole_coupling_size_MHz": 585, "highest_NQR_line_MHz": 125}, "Hf2": {"Vzz_1e21_V_per_m2": 7.65, "asymmetry": 0.0, "isotope": "177Hf", "quadrupole_coupling_size_MHz": 623, "highest_NQR_line_MHz": 134}, "Ga": {"Vzz_1e21_V_per_m2": -15.1, "asymmetry": 0.0, "Vzz_axis": "along c", "isotope": "69Ga", "quadrupole_coupling_size_MHz": 62.3, "highest_NQR_line_MHz": 31.1}, "N": {"Vzz_1e21_V_per_m2": -0.24, "asymmetry": 0.0, "isotope": "14N", "quadrupole_coupling_size_MHz": 0.117, "highest_NQR_line_MHz": 0.088}}}, "structure": {"cell": {"a": 3.192, "c": 20.988}, "sites": [["Hf", "3a", 0, 0, 0], ["Hf", "3a", 0, 0, 0.212], ["Ga", "3a", 0, 0, 0.4387], ["N", "3a", 0, 0, 0.6076]], "relaxed_in": "r²SCAN", "starting_structure": "a calculated one from the Alexandria database"}, "ground_state": {"method": "r²SCAN", "program": "dft", "energy_above_hull_meV_per_atom": 67, "magnetic_order": "none"}, "notes_on_the_results": {"notes": ["By Löwdin's projections, Ga's p orbital along the axis of Vzz holds 1.04 electrons, and the two across it 0.64 each on average. These counts move charge from anions to cations, so they compare only between sites with like neighbours, and to about 0.03 electron. In our tests such counts followed large changes of a gradient, but not always those of about 10%.", "At Hf1, Hf2 and N, a coarser mesh of k-points may change the gradient by up to a quarter, or by 0.04 × 10²¹ V/m² where it is small.", "The remaining notes are on the crystal's structure and ground state.", "Another structure of this formula, one built by analogy with a form of Ti₂GaN, in space group P6_3/mmc, lies 22 meV per atom below the crystal."]}, "run_times": {"this_property": ["r²SCAN single point with electric field gradients, 2 runs (4 atoms): 27 s (8,000 k-points) and 43 s (17,150 k-points) on 16 vCPUs (AMD EPYC).", "r²SCAN single point (4 atoms, 4,096 k-points): 64 s on 4 vCPUs (AMD EPYC).", "Together these used 23 vCPU-minutes."]}}